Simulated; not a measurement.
{"formula": "Ba3PbTa2O9", "space_group": "P-3m1", "property": "relaxed structure and formation energy", "method": {"name": "r²SCAN", "program": "dft", "known_error": "On oxides and halides in our tests, it missed measured formation enthalpies by 0.07 eV per atom and volumes by 1% on average. Its competing phases and elements may have used any of our builds. Put on one zero, their energies agreed within 0.13 meV per atom in nine of ten, but about one magnetic run in fifty ended in another state."}, "notes": ["A learned potential took the relaxation's first steps, and DFT finished it. No distortion of lower symmetry was looked for, except any that an order of spins or orbitals brings, so the crystal may be unstable against one.", "The values with spin–orbit coupling rest on a further run, with no atom moved. All the others leave it out. In our tests on four compounds of Pb, formation energies lay 0.12 eV per atom below measured enthalpies on average without the coupling, and 0.03 below with it.", "The hull is built from a list of measured and predicted phases of these elements, in the same method. Most of those were relaxed by a learned potential and then loosely by DFT, which in a few left the potential's cell as it was.", "In our tests the cohesive energies of 22 transition metals missed by 0.4 eV per atom on average, and a compound carries its elements' errors in proportion.", "Without spin–orbit coupling, which lowers free atoms of Tl, Pb, Bi and Po, the cohesive energy is too high.", "A label such as Ba1 counts that element's sites, in the structure's order.", "The formation energy is relative to bcc Ba, fcc Pb, bcc Ta and O₂ molecules.", "Our list of phases has no other structure of this formula, so none was compared.", "The gap in r²SCAN is typically 20 to 30% too narrow, by our tests.", "With spin–orbit coupling a gap in r²SCAN is usually too narrow, so it needn't be nearer the real one than the gap without."], "values": {"formation_energy_eV_per_atom": -2.966, "energy_above_hull_meV_per_atom": 50, "cohesive_energy_eV_per_atom": 6.33, "band_gap_eV": 3.0, "gap_is_direct": true, "least_direct_gap_eV": 3.0, "density_g_per_cm3": 7.86, "volume_Å3_per_atom": 15.85, "magnetic_order": "none", "formation_energy_with_spin_orbit_eV_per_atom": -2.942, "band_gap_with_spin_orbit_eV": 2.73, "least_direct_gap_with_spin_orbit_eV": 2.86, "dimensions_of_bonding": 3, "is_polar": false, "nearest_neighbours_Å": {"Ta–O": 1.9, "Pb–O": 2.44, "Ba–O": 2.89}, "neighbours": {"Ba1": "12 O (6 at 2.90 and 6 at 2.97 Å) [BaO₁₂ cuboctahedron]", "Ba2": "12 O (3 at 2.89, 6 at 2.97 and 3 at 3.59 Å) and 4 Ta (1 at 3.58 and 3 at 3.59 Å) [distorted BaO₁₂ cuboctahedron]", "Pb": "6 O at 2.44 Å [PbO₆ octahedron, angles 80 to 100°]", "Ta": "6 O (3 at 1.90 and 3 at 2.13 Å) [TaO₆ octahedron, uneven bonds, angles 88 to 95°]", "O1": "2 Ta at 2.13 Å (180° apart) and 4 Ba (2 at 2.89 and 2 at 2.97 Å)", "O2": "1 Ta at 1.90 Å, 1 Pb at 2.44 Å (Ta–O–Pb 170°) and 4 Ba (1 at 2.90, 2 at 2.97 and 1 at 3.59 Å)"}, "shortest_distances_of_other_pairs_Å": {"Ba–Pb": 3.77}, "lowest_mixture_of_other_formulas": [{"formula": "Ba5Ta4O15", "space_group": "P-3m1", "share_of_atoms": 0.8, "formation_energy_eV_per_atom": -3.315, "structure_is_from": "the Materials Project"}, {"formula": "BaPb3O4", "space_group": "P-62c", "share_of_atoms": 0.133, "formation_energy_eV_per_atom": -1.68, "structure_is_from": "the Materials Project"}, {"formula": "BaPbO2", "space_group": "P2_1/c", "share_of_atoms": 0.067, "formation_energy_eV_per_atom": -2.096, "structure_is_from": "our own calculations"}], "energy_above_that_mixture_meV_per_atom": 50}, "structure": {"cell": {"a": 5.935, "c": 7.794}, "sites": [["Ba", "1a", 0, 0, 0], ["Ba", "2d", "1/3", "2/3", 0.2984], ["Pb", "1b", 0, 0, 0.5], ["Ta", "2d", "1/3", "2/3", 0.8385], ["O", "3e", 0.5, 0, 0], ["O", "6i", 0.1763, 0.8237, 0.7101]], "relaxed_in": "r²SCAN", "before_relaxation": {"source": "a calculated one from the Alexandria database", "space_group": "P-3m1", "cell": {"a": 5.998, "c": 7.889}, "sites": [["Ba", "1a", 0, 0, 0], ["Ba", "2d", "1/3", "2/3", 0.2942], ["Pb", "1b", 0, 0, 0.5], ["Ta", "2d", "1/3", "2/3", 0.8379], ["O", "3e", 0.5, 0, 0], ["O", "6i", 0.1763, 0.8237, 0.7101]]}}, "notes_on_the_results": {"notes": ["Through its 12 O, Ba1 shares faces with 6 Ba, 2 Pb and 6 Ta, and corners with 12 Ba. Through its 12 O, Ba2 shares faces with 6 Ba, 3 Pb and 5 Ta, and corners with 12 Ba. Through its 6 O, Pb shares faces with 8 Ba, and corners with 6 Ta. Through its 6 O, Ta shares faces with 8 Ba, and corners with 3 Pb and 3 Ta (Ta–O–Ta 180°).", "No moments survive from a start with parallel spins.", "The band gap is direct, at A."]}, "run_times": {"relaxation_and_ground_state": ["The learned potential PET-MAD, first guess at the structure, which DFT may not use (15 atoms): 13 s on 4 vCPUs (AMD EPYC).", "r²SCAN single point, 3 runs (15 atoms): from 9 s (36 k-points) to 18 s (240 k-points) on 4 vCPUs (Intel Xeon), summing to 41 s.", "r²SCAN relaxation (15 atoms, 48 k-points, 7 steps): 17 s on 4 vCPUs (Intel Xeon).", "r²SCAN single point with band energies, 2 runs (15 atoms, 48 k-points): 11 s (bands at 7 k-points) and 18 s (bands at 39 k-points) on 4 vCPUs (Intel Xeon).", "r²SCAN+SOC single point with band energies, 2 runs (15 atoms, 36 k-points): 7 s (with a search for the band edges over many further k-points) and 9 s (bands at 9 k-points) on 16 vCPUs.", "Together these used 11 vCPU-minutes."]}}